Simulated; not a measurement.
{"material": "amorphous Al₀.₉Y₀.₁O₁.₅ on SiGe", "family": "amorphous insulators on silicon, germanium and other cubic channels", "design": {"channel": "SiGe", "host": "Al", "guest": "Y", "share": 0.1, "nitrogen": 0}, "what": "one periodic stack of amorphous Al₀.₉Y₀.₁O₁.₅ and SiGe(001), with two interfaces", "formula": "Al50Y6Ge44O100Si44", "method": "A stack is periodic, with two abrupt interfaces on SiGe(001), and has no native oxide, interlayer, hydrogen or fixed charge. The insulator has just enough extra anions to take the electrons of the faces' cut bonds. The channel is an unstrained, ordered cell of eight atoms, and not a random alloy. The insulator was melted and quenched between the faces by the learned potential PET-MAD, with every mass set to 25 u, under restraints that keep the channel whole, its back bonds free of anions, the anions apart and the film unpolarised. Then r²SCAN relaxed it for up to about eight steps at one k-point, with the channel's inner planes held, and lined up the two sides by the potentials at their atoms. The insulator's edges are medians over 6 cells of the glass alone, which PET-MAD quenched and r²SCAN relaxed. They are from PBE0 with 1/ε∞ of exact exchange, in one snapshot of PET-MAD's zero-point and 300 K vibrations. The channel's edges are HSE06's at r²SCAN's lattice, with the valence edge raised as spin–orbit coupling raises r²SCAN's. The code is our DFT code, but for the channel's lattice and spin–orbit shift and the glass's ε∞, which are VASP's.", "check_against_measurements": {"summary": "This method failed its check, against internal photoemission from one group on 12 channels and photoemission from seven groups on silicon. Between channels, a change in the insulator's conduction edge over the channel's valence edge was 0.68 eV off (root mean square), where 0.5 was allowed and predicting no change gives 0.70. A change of insulator was 0.69 eV off for electrons, against 0.64, and 0.87 for holes, against 0.92. Without silica, both were about twice as far off as predicting no change. Against internal photoemission, the conduction edges of insulators other than silica lay 0.5 eV too low on silicon, on average, and 0.5 eV too high on germanium. Barriers for holes were 0.7 eV too high on average, and Al₂O₃'s and HfO₂'s on silicon 0.9 to 2.3 eV too high. Nine of the alloy channels weren't compared, SiGe among them. The channel's gap, which the barrier for electrons subtracts, is unchecked, as are the density, the permittivity and the bonds.", "properties": {}}, "caveats": ["The potential feels no long-range field, and it sets where the ions near the interface end up, and so the interface's dipole. Melting eight pairs again in r²SCAN moved their mean barriers by up to 0.7 eV, and the standard errors leave that out.", "A stack has a gap if r²SCAN gives it over 0.3 eV at its one k-point. The others are averaged in, and the mean is unsound if they are the majority.", "By our own rule, a cell is partly crystallised if its cations' strongest Bragg peak is over half a perfect crystal's. Glassy ones have 0.15 to 0.4 of it, and some lie between.", "The hybrid's gaps of these glasses can miss those of real films by about 2 eV either way. Silica's is 9.9 eV against a measured 8.9 (Afanas'ev and Stesmans, 2000)."], "this_stack": {"electron_barrier_ev": 3.149, "hole_barrier_ev": 3.019, "r2scan_gap_at_one_k_point_ev": 0.119}, "mean_of_all_stacks": {"electron_barrier_ev": 2.011, "hole_barrier_ev": 4.156, "percent_with_a_gap": 90.0}, "partly_crystallised": false, "strongest_bragg_peak_of_the_cations": 0.174, "mean_atom_of_the_channel_faces": {"bonds_to_insulator_anions": 1.875, "bonds_to_insulator_cations": 0.062, "bonds_along_the_face": 0.125, "share_with_under_four_bonds": 0.0}, "largest_force_left_ev_angstrom": 0.054, "quench_ps": 14.1, "structure_from_learned_potential": {"lattice_angstrom": [[11.106, 0.0, 0.0], [0.0, 11.106, 0.0], [0.0, 0.0, 31.367]], "sites_fractional": [["Si", 0.9745, 0.9686, 0.4457], ["Ge", 0.2748, 0.2558, 0.4458], ["Si", 0.0244, 0.508, 0.4501], ["Ge", 0.2264, 0.7257, 0.4391], ["Si", 0.5185, 0.0184, 0.445], ["Ge", 0.7177, 0.2367, 0.4542], ["Si", 0.4812, 0.4759, 0.4454], ["Ge", 0.7549, 0.7659, 0.4439], ["Si", 0.1275, 0.3755, 0.4026], ["Ge", 0.3879, 0.1249, 0.3979], ["Si", 0.1127, 0.8719, 0.3985], ["Ge", 0.3785, 0.6153, 0.399], ["Si", 0.6179, 0.3694, 0.4015], ["Ge", 0.8761, 0.1282, 0.4058], ["Si", 0.6178, 0.8786, 0.399], ["Ge", 0.8806, 0.6166, 0.4042], ["Si", 0.0025, 0.2497, 0.3581], ["Ge", 0.2462, 0.0005, 0.3564], ["Si", 0.9967, 0.744, 0.355], ["Ge", 0.2461, 0.4966, 0.3544], ["Si", 0.5044, 0.2509, 0.3535], ["Ge", 0.7487, 0.0047, 0.3563], ["Si", 0.5012, 0.7482, 0.3555], ["Ge", 0.7465, 0.4986, 0.3577], ["Si", 0.1223, 0.125, 0.3098], ["Ge", 0.3778, 0.375, 0.3098], ["Si", 0.1223, 0.625, 0.3098], ["Ge", 0.3778, 0.875, 0.3098], ["Si", 0.6223, 0.125, 0.3098], ["Ge", 0.8778, 0.375, 0.3098], ["Si", 0.6223, 0.625, 0.3098], ["Ge", 0.8778, 0.875, 0.3098], ["Si", 0.0027, 0.0, 0.2655], ["Ge", 0.2472, 0.25, 0.2655], ["Si", 0.0027, 0.5, 0.2655], ["Ge", 0.2472, 0.75, 0.2655], ["Si", 0.5027, 0.0, 0.2655], ["Ge", 0.7472, 0.25, 0.2655], ["Si", 0.5027, 0.5, 0.2655], ["Ge", 0.7472, 0.75, 0.2655], ["Si", 0.1223, 0.375, 0.2213], ["Ge", 0.3778, 0.125, 0.2213], ["Si", 0.1223, 0.875, 0.2213], ["Ge", 0.3778, 0.625, 0.2213], ["Si", 0.6223, 0.375, 0.2213], ["Ge", 0.8778, 0.125, 0.2213], ["Si", 0.6223, 0.875, 0.2213], ["Ge", 0.8778, 0.625, 0.2213], ["Si", 0.0027, 0.25, 0.177], ["Ge", 0.2472, 0.0, 0.177], ["Si", 0.0027, 0.75, 0.177], ["Ge", 0.2472, 0.5, 0.177], ["Si", 0.5027, 0.25, 0.177], ["Ge", 0.7472, 0.0, 0.177], ["Si", 0.5027, 0.75, 0.177], ["Ge", 0.7472, 0.5, 0.177], ["Si", 0.1223, 0.125, 0.1328], ["Ge", 0.3778, 0.375, 0.1328], ["Si", 0.1223, 0.625, 0.1328], ["Ge", 0.3778, 0.875, 0.1328], ["Si", 0.6223, 0.125, 0.1328], ["Ge", 0.8778, 0.375, 0.1328], ["Si", 0.6223, 0.625, 0.1328], ["Ge", 0.8778, 0.875, 0.1328], ["Si", 0.0022, 0.0049, 0.0902], ["Ge", 0.2443, 0.2564, 0.0877], ["Si", 0.003, 0.502, 0.0877], ["Ge", 0.2473, 0.7521, 0.0871], ["Si", 0.5018, 0.0047, 0.0884], ["Ge", 0.7457, 0.2556, 0.0865], ["Si", 0.5053, 0.4997, 0.0895], ["Ge", 0.7435, 0.7569, 0.0925], ["Si", 0.122, 0.3824, 0.0403], ["Ge", 0.392, 0.1442, 0.0461], ["Si", 0.128, 0.8919, 0.0459], ["Ge", 0.3867, 0.627, 0.0457], ["Si", 0.6323, 0.3947, 0.0418], ["Ge", 0.8876, 0.1357, 0.0458], ["Si", 0.6306, 0.8846, 0.0465], ["Ge", 0.8747, 0.637, 0.0505], ["Si", 0.0143, 0.2403, 0.997], ["Ge", 0.2414, 0.0437, 0.0032], ["Si", 0.9845, 0.7776, 0.0098], ["Ge", 0.2851, 0.4823, 0.9985], ["Si", 0.5039, 0.278, 0.9991], ["Ge", 0.7831, 0.9894, 0.0013], ["Si", 0.541, 0.7301, 0.0079], ["Ge", 0.7111, 0.5789, 0.0033], ["O", 0.4161, 0.4522, 0.8739], ["Y", 0.1745, 0.9368, 0.7758], ["O", 0.7863, 0.5126, 0.7946], ["Al", 0.6809, 0.181, 0.9204], ["Al", 0.28, 0.8549, 0.8655], ["O", 0.9489, 0.5815, 0.7387], ["O", 0.3821, 0.3787, 0.4694], ["Al", 0.3598, 0.0522, 0.905], ["Al", 0.2601, 0.7789, 0.6728], ["O", 0.0215, 0.0065, 0.4921], ["O", 0.338, 0.8552, 0.8125], ["Al", 0.9794, 0.4782, 0.697], ["Al", 0.924, 0.3135, 0.9014], ["O", 0.0972, 0.5457, 0.5674], ["Al", 0.4179, 0.738, 0.7845], ["O", 0.5475, 0.3922, 0.5596], ["O", 0.4384, 0.9577, 0.4806], ["O", 0.8326, 0.4101, 0.6858], ["O", 0.3424, 0.3195, 0.5557], ["O", 0.3874, 0.4468, 0.6753], ["O", 0.87, 0.9912, 0.6461], ["O", 0.544, 0.6477, 0.808], ["Al", 0.9672, 0.3264, 0.531], ["Al", 0.8384, 0.414, 0.6259], ["O", 0.0097, 0.7521, 0.5912], ["O", 0.4682, 0.2137, 0.6317], ["O", 0.5116, 0.8176, 0.7458], ["Al", 0.2307, 0.4867, 0.6655], ["Al", 0.4196, 0.1603, 0.7673], ["Al", 0.1623, 0.9665, 0.596], ["O", 0.2848, 0.7759, 0.4867], ["Y", 0.0864, 0.6327, 0.9168], ["O", 0.4294, 0.9144, 0.8895], ["O", 0.4102, 0.189, 0.8876], ["O", 0.7328, 0.715, 0.7518], ["Al", 0.959, 0.8071, 0.8447], ["O", 0.9658, 0.4255, 0.4867], ["O", 0.9305, 0.2795, 0.9587], ["O", 0.7959, 0.7795, 0.636], ["Y", 0.6928, 0.5143, 0.5409], ["O", 0.9663, 0.5162, 0.6417], ["O", 0.1967, 0.1253, 0.5956], ["O", 0.5615, 0.4985, 0.7395], ["O", 0.4843, 0.6523, 0.8919], ["O", 0.3942, 0.3667, 0.9861], ["Al", 0.5163, 0.7968, 0.9104], ["O", 0.7245, 0.3061, 0.505], ["O", 0.3873, 0.8757, 0.6559], ["Al", 0.6425, 0.041, 0.825], ["O", 0.1887, 0.6374, 0.6479], ["Al", 0.4899, 0.2438, 0.5752], ["O", 0.8189, 0.1607, 0.7077], ["O", 0.2242, 0.0175, 0.8743], ["O", 0.7577, 0.0398, 0.9469], ["Al", 0.1664, 0.2344, 0.635], ["Al", 0.179, 0.6343, 0.8171], ["O", 0.2664, 0.7363, 0.9032], ["Al", 0.55, 0.3537, 0.7693], ["Al", 0.9152, 0.0822, 0.8363], ["O", 0.8953, 0.1753, 0.5388], ["Al", 0.6717, 0.8231, 0.5423], ["O", 0.1981, 0.2904, 0.8516], ["O", 0.2066, 0.547, 0.8654], ["O", 0.8535, 0.394, 0.5649], ["Al", 0.9369, 0.4724, 0.7847], ["Al", 0.0572, 0.9036, 0.6927], ["O", 0.0643, 0.0306, 0.7249], ["O", 0.1307, 0.432, 0.704], ["O", 0.5836, 0.2166, 0.9624], ["O", 0.0624, 0.6943, 0.9798], ["O", 0.6536, 0.6919, 0.5728], ["O", 0.2751, 0.1057, 0.7665], ["Al", 0.8939, 0.7284, 0.7456], ["Y", 0.5209, 0.0131, 0.6172], ["O", 0.691, 0.2786, 0.7576], ["O", 0.0302, 0.2093, 0.662], ["Al", 0.5436, 0.5422, 0.8535], ["O", 0.313, 0.5414, 0.5446], ["O", 0.3781, 0.6841, 0.6999], ["Al", 0.8157, 0.3096, 0.726], ["O", 0.9123, 0.7043, 0.885], ["Y", 0.1894, 0.7044, 0.5381], ["Al", 0.8849, 0.1478, 0.6552], ["Al", 0.7529, 0.9441, 0.898], ["O", 0.4238, 0.2873, 0.8022], ["O", 0.4724, 0.2581, 0.7261], ["O", 0.1234, 0.147, 0.9872], ["Al", 0.926, 0.0194, 0.5359], ["Al", 0.7546, 0.42, 0.8437], ["Al", 0.4806, 0.564, 0.6946], ["O", 0.7206, 0.513, 0.6156], ["O", 0.0705, 0.5197, 0.8086], ["O", 0.1141, 0.6172, 0.4685], ["Al", 0.1335, 0.1412, 0.8563], ["O", 0.6989, 0.5485, 0.8741], ["O", 0.7021, 0.7338, 0.4958], ["O", 0.6177, 0.9104, 0.6668], ["Al", 0.2072, 0.4305, 0.5665], ["O", 0.2611, 0.2212, 0.6804], ["Al", 0.7611, 0.239, 0.5624], ["Al", 0.6907, 0.6638, 0.6259], ["Al", 0.424, 0.4407, 0.5264], ["Al", 0.6587, 0.5869, 0.7734], ["O", 0.6182, 0.1103, 0.4653], ["Al", 0.768, 0.6606, 0.9044], ["O", 0.2041, 0.3871, 0.6218], ["O", 0.1174, 0.3059, 0.547], ["O", 0.322, 0.0217, 0.9575], ["O", 0.5376, 0.9008, 0.5583], ["O", 0.6834, 0.804, 0.9081], ["O", 0.0116, 0.9772, 0.5798], ["Al", 0.6569, 0.8507, 0.7669], ["O", 0.0579, 0.073, 0.8125], ["O", 0.6572, 0.0672, 0.8802], ["Y", 0.1193, 0.214, 0.729], ["O", 0.3032, 0.6333, 0.7866], ["O", 0.583, 0.6649, 0.6684], ["O", 0.2674, 0.8921, 0.5621], ["O", 0.8867, 0.8701, 0.9881], ["O", 0.5305, 0.5251, 0.4914], ["Al", 0.9005, 0.8675, 0.6016], ["O", 0.9533, 0.3411, 0.7525], ["O", 0.6288, 0.1591, 0.5748], ["O", 0.7848, 0.1041, 0.8059], ["O", 0.7603, 0.2991, 0.8949], ["O", 0.1725, 0.8172, 0.7203], ["Al", 0.0994, 0.4238, 0.8542], ["O", 0.1473, 0.894, 0.6461], ["O", 0.7834, 0.5917, 0.9541], ["O", 0.8882, 0.9439, 0.867], ["O", 0.9136, 0.3794, 0.8406], ["O", 0.4944, 0.7915, 0.9653], ["Al", 0.7189, 0.1115, 0.7507], ["Al", 0.2517, 0.1902, 0.5448], ["O", 0.1227, 0.7808, 0.8412], ["Al", 0.0531, 0.6182, 0.6137], ["O", 0.2386, 0.1692, 0.4898], ["O", 0.6581, 0.888, 0.8209], ["O", 0.9852, 0.1738, 0.8789], ["O", 0.261, 0.5373, 0.9474], ["O", 0.561, 0.0882, 0.78], ["Al", 0.4059, 0.2829, 0.6759], ["Al", 0.3702, 0.3084, 0.8548], ["O", 0.8064, 0.9134, 0.5548], ["O", 0.7329, 0.9566, 0.7348], ["O", 0.0314, 0.4363, 0.9053], ["O", 0.8128, 0.2496, 0.6209], ["Al", 0.3372, 0.5842, 0.8986], ["O", 0.9395, 0.8021, 0.7911], ["O", 0.8668, 0.8755, 0.458], ["Al", 0.4, 0.9521, 0.5338], ["Al", 0.7781, 0.8945, 0.6792], ["Al", 0.502, 0.8044, 0.6863], ["O", 0.9193, 0.8261, 0.7029], ["O", 0.6037, 0.4136, 0.8214], ["O", 0.3985, 0.1024, 0.5562]]}, "structure_after_r2scan": {"lattice_angstrom": [[11.106, 0.0, 0.0], [0.0, 11.106, 0.0], [0.0, 0.0, 31.367]], "sites_fractional": [["Si", 0.9706, 0.9651, 0.4429], ["Ge", 0.267, 0.2523, 0.4429], ["Si", 0.0184, 0.5, 0.4472], ["Ge", 0.2196, 0.7217, 0.4405], ["Si", 0.5126, 0.0127, 0.4418], ["Ge", 0.7123, 0.2343, 0.4501], ["Si", 0.4742, 0.4699, 0.4437], ["Ge", 0.7458, 0.7634, 0.4403], ["Si", 0.1236, 0.3712, 0.3994], ["Ge", 0.3805, 0.1218, 0.3957], ["Si", 0.1129, 0.8683, 0.3978], ["Ge", 0.3748, 0.6169, 0.3997], ["Si", 0.6141, 0.3686, 0.3991], ["Ge", 0.8739, 0.1288, 0.4044], ["Si", 0.6131, 0.8762, 0.3953], ["Ge", 0.8747, 0.6134, 0.4026], ["Si", 0.9991, 0.247, 0.3566], ["Ge", 0.2432, 0.996, 0.3553], ["Si", 0.9945, 0.7421, 0.3552], ["Ge", 0.2456, 0.496, 0.3544], ["Si", 0.5005, 0.2477, 0.353], ["Ge", 0.7479, 0.0037, 0.3559], ["Si", 0.4969, 0.7451, 0.3545], ["Ge", 0.7439, 0.4963, 0.3562], ["Si", 0.1223, 0.125, 0.3098], ["Ge", 0.3778, 0.375, 0.3098], ["Si", 0.1223, 0.625, 0.3098], ["Ge", 0.3778, 0.875, 0.3098], ["Si", 0.6223, 0.125, 0.3098], ["Ge", 0.8778, 0.375, 0.3098], ["Si", 0.6223, 0.625, 0.3098], ["Ge", 0.8778, 0.875, 0.3098], ["Si", 0.0027, 0.0, 0.2655], ["Ge", 0.2472, 0.25, 0.2655], ["Si", 0.0027, 0.5, 0.2655], ["Ge", 0.2472, 0.75, 0.2655], ["Si", 0.5027, 0.0, 0.2655], ["Ge", 0.7472, 0.25, 0.2655], ["Si", 0.5027, 0.5, 0.2655], ["Ge", 0.7472, 0.75, 0.2655], ["Si", 0.1223, 0.375, 0.2213], ["Ge", 0.3778, 0.125, 0.2213], ["Si", 0.1223, 0.875, 0.2213], ["Ge", 0.3778, 0.625, 0.2213], ["Si", 0.6223, 0.375, 0.2213], ["Ge", 0.8778, 0.125, 0.2213], ["Si", 0.6223, 0.875, 0.2213], ["Ge", 0.8778, 0.625, 0.2213], ["Si", 0.0027, 0.25, 0.177], ["Ge", 0.2472, 0.0, 0.177], ["Si", 0.0027, 0.75, 0.177], ["Ge", 0.2472, 0.5, 0.177], ["Si", 0.5027, 0.25, 0.177], ["Ge", 0.7472, 0.0, 0.177], ["Si", 0.5027, 0.75, 0.177], ["Ge", 0.7472, 0.5, 0.177], ["Si", 0.1223, 0.125, 0.1328], ["Ge", 0.3778, 0.375, 0.1328], ["Si", 0.1223, 0.625, 0.1328], ["Ge", 0.3778, 0.875, 0.1328], ["Si", 0.6223, 0.125, 0.1328], ["Ge", 0.8778, 0.375, 0.1328], ["Si", 0.6223, 0.625, 0.1328], ["Ge", 0.8778, 0.875, 0.1328], ["Si", 0.0047, 0.0005, 0.09], ["Ge", 0.2474, 0.2525, 0.0871], ["Si", 0.0048, 0.4996, 0.0871], ["Ge", 0.2485, 0.7493, 0.0865], ["Si", 0.503, 0.0027, 0.0879], ["Ge", 0.7465, 0.2529, 0.0865], ["Si", 0.5056, 0.4974, 0.0886], ["Ge", 0.7461, 0.7539, 0.0918], ["Si", 0.1231, 0.3757, 0.0391], ["Ge", 0.3913, 0.1373, 0.0435], ["Si", 0.1272, 0.886, 0.0442], ["Ge", 0.3852, 0.6221, 0.0433], ["Si", 0.6318, 0.3882, 0.0404], ["Ge", 0.8852, 0.1272, 0.0454], ["Si", 0.6278, 0.8774, 0.0451], ["Ge", 0.8771, 0.6337, 0.0487], ["Si", 0.0164, 0.2275, 0.9977], ["Ge", 0.2408, 0.0345, 0.0009], ["Si", 0.9842, 0.7742, 0.0068], ["Ge", 0.2864, 0.4715, 0.9963], ["Si", 0.504, 0.2714, 0.9967], ["Ge", 0.7818, 0.9791, 0.0005], ["Si", 0.5429, 0.7212, 0.0059], ["Ge", 0.7128, 0.5699, 0.0026], ["O", 0.404, 0.4347, 0.8687], ["Y", 0.166, 0.9164, 0.7741], ["O", 0.7765, 0.4951, 0.7896], ["Al", 0.6748, 0.1617, 0.9182], ["Al", 0.2716, 0.8366, 0.8624], ["O", 0.9375, 0.5647, 0.7331], ["O", 0.3736, 0.3721, 0.4648], ["Al", 0.3517, 0.0332, 0.9014], ["Al", 0.2451, 0.7582, 0.6698], ["O", 0.0122, 0.9928, 0.4904], ["O", 0.332, 0.8396, 0.8094], ["Al", 0.9695, 0.4528, 0.6946], ["Al", 0.9178, 0.2853, 0.9041], ["O", 0.0846, 0.5321, 0.5622], ["Al", 0.4117, 0.719, 0.7847], ["O", 0.5392, 0.375, 0.5565], ["O", 0.4326, 0.9483, 0.4764], ["O", 0.8166, 0.3911, 0.6818], ["O", 0.3321, 0.3076, 0.5508], ["O", 0.3798, 0.424, 0.6697], ["O", 0.852, 0.9753, 0.6416], ["O", 0.537, 0.6256, 0.8051], ["Al", 0.9559, 0.3148, 0.5273], ["Al", 0.8261, 0.3959, 0.6239], ["O", 0.9959, 0.7341, 0.5872], ["O", 0.4568, 0.1915, 0.6276], ["O", 0.4969, 0.791, 0.7413], ["Al", 0.2243, 0.4728, 0.6613], ["Al", 0.4098, 0.1416, 0.7649], ["Al", 0.151, 0.9579, 0.5954], ["O", 0.2689, 0.7732, 0.4889], ["Y", 0.0755, 0.6047, 0.9164], ["O", 0.421, 0.8939, 0.8865], ["O", 0.398, 0.1683, 0.8808], ["O", 0.7188, 0.696, 0.7454], ["Al", 0.9504, 0.7858, 0.8412], ["O", 0.9571, 0.4149, 0.4822], ["O", 0.927, 0.2589, 0.9596], ["O", 0.7841, 0.7624, 0.6318], ["Y", 0.6857, 0.4973, 0.54], ["O", 0.9565, 0.4923, 0.638], ["O", 0.1832, 0.1163, 0.5915], ["O", 0.5512, 0.4775, 0.7361], ["O", 0.4754, 0.6328, 0.8884], ["O", 0.3962, 0.3596, 0.9811], ["Al", 0.5108, 0.7768, 0.9071], ["O", 0.7191, 0.3022, 0.5], ["O", 0.3721, 0.8548, 0.6526], ["Al", 0.6319, 0.0167, 0.8231], ["O", 0.178, 0.6214, 0.6404], ["Al", 0.4805, 0.2249, 0.5716], ["O", 0.8061, 0.1427, 0.7047], ["O", 0.2152, 0.9971, 0.8705], ["O", 0.7524, 0.0266, 0.9452], ["Al", 0.1533, 0.2226, 0.6326], ["Al", 0.1705, 0.615, 0.815], ["O", 0.254, 0.7142, 0.8974], ["Al", 0.5411, 0.3341, 0.7676], ["Al", 0.9054, 0.0612, 0.8341], ["O", 0.8836, 0.1626, 0.5336], ["Al", 0.6603, 0.812, 0.5404], ["O", 0.1843, 0.272, 0.8462], ["O", 0.1898, 0.5241, 0.8627], ["O", 0.8441, 0.3775, 0.5619], ["Al", 0.928, 0.4567, 0.7802], ["Al", 0.0457, 0.8839, 0.6912], ["O", 0.0539, 0.0123, 0.7218], ["O", 0.1241, 0.4155, 0.6985], ["O", 0.578, 0.2073, 0.9587], ["O", 0.0575, 0.6918, 0.975], ["O", 0.6435, 0.6771, 0.5687], ["O", 0.2661, 0.0854, 0.7619], ["Al", 0.8809, 0.7095, 0.7419], ["Y", 0.4969, 0.989, 0.6166], ["O", 0.6812, 0.2592, 0.755], ["O", 0.0168, 0.1932, 0.6581], ["Al", 0.5371, 0.5206, 0.8512], ["O", 0.3044, 0.53, 0.5422], ["O", 0.3618, 0.6571, 0.6926], ["Al", 0.8027, 0.2921, 0.7228], ["O", 0.9075, 0.6808, 0.881], ["Y", 0.1889, 0.6951, 0.5437], ["Al", 0.8719, 0.1302, 0.6529], ["Al", 0.7496, 0.9261, 0.8984], ["O", 0.4099, 0.2733, 0.7974], ["O", 0.4651, 0.2343, 0.7223], ["O", 0.1241, 0.1375, 0.9835], ["Al", 0.9156, 0.0068, 0.5344], ["Al", 0.7512, 0.4013, 0.84], ["Al", 0.4696, 0.5404, 0.6916], ["O", 0.7118, 0.4979, 0.6111], ["O", 0.0632, 0.5035, 0.8027], ["O", 0.1104, 0.6074, 0.4634], ["Al", 0.1242, 0.1219, 0.8535], ["O", 0.6946, 0.5285, 0.8709], ["O", 0.689, 0.7355, 0.4909], ["O", 0.602, 0.8849, 0.6617], ["Al", 0.1956, 0.4175, 0.5627], ["O", 0.2504, 0.2011, 0.6762], ["Al", 0.7519, 0.2224, 0.5606], ["Al", 0.6783, 0.6477, 0.6227], ["Al", 0.4166, 0.4296, 0.5256], ["Al", 0.6488, 0.5685, 0.7696], ["O", 0.6147, 0.1059, 0.4581], ["Al", 0.763, 0.6411, 0.9017], ["O", 0.1932, 0.3727, 0.6172], ["O", 0.1079, 0.2946, 0.5404], ["O", 0.3168, 0.0079, 0.9542], ["O", 0.5244, 0.8874, 0.555], ["O", 0.6786, 0.7847, 0.9038], ["O", 0.0019, 0.9623, 0.5773], ["Al", 0.6424, 0.8305, 0.7618], ["O", 0.0474, 0.0554, 0.8093], ["O", 0.6519, 0.0454, 0.878], ["Y", 0.1118, 0.193, 0.7271], ["O", 0.2963, 0.6156, 0.7848], ["O", 0.5692, 0.6421, 0.6641], ["O", 0.2602, 0.8858, 0.5621], ["O", 0.8842, 0.8626, 0.9838], ["O", 0.5226, 0.5154, 0.4897], ["Al", 0.89, 0.8521, 0.5994], ["O", 0.9459, 0.3298, 0.7444], ["O", 0.6182, 0.1436, 0.5675], ["O", 0.7754, 0.0789, 0.8028], ["O", 0.7588, 0.2764, 0.8915], ["O", 0.1603, 0.7961, 0.7172], ["Al", 0.0776, 0.4031, 0.849], ["O", 0.1325, 0.8779, 0.6434], ["O", 0.7792, 0.5759, 0.9517], ["O", 0.8791, 0.9227, 0.8641], ["O", 0.9097, 0.3618, 0.8314], ["O", 0.4949, 0.7729, 0.9619], ["Al", 0.7074, 0.0926, 0.7489], ["Al", 0.2398, 0.179, 0.5409], ["O", 0.1139, 0.7665, 0.8342], ["Al", 0.0366, 0.5984, 0.61], ["O", 0.2281, 0.1596, 0.4845], ["O", 0.6388, 0.8649, 0.8152], ["O", 0.9762, 0.1534, 0.8764], ["O", 0.2531, 0.519, 0.9444], ["O", 0.5509, 0.0713, 0.7785], ["Al", 0.3963, 0.2609, 0.673], ["Al", 0.3552, 0.2915, 0.8504], ["O", 0.7975, 0.8989, 0.5511], ["O", 0.7145, 0.9394, 0.7295], ["O", 0.0135, 0.413, 0.9011], ["O", 0.8005, 0.2313, 0.6172], ["Al", 0.326, 0.5642, 0.8946], ["O", 0.9218, 0.782, 0.788], ["O", 0.8581, 0.875, 0.4479], ["Al", 0.389, 0.9405, 0.5302], ["Al", 0.7636, 0.8766, 0.6758], ["Al", 0.4865, 0.779, 0.6827], ["O", 0.9057, 0.8094, 0.6991], ["O", 0.5978, 0.3914, 0.8192], ["O", 0.3851, 0.0919, 0.5499]]}, "definitions": "The barrier for holes is the channel's valence edge less the insulator's, and that for electrons is the insulator's conduction edge less the channel's. By our own rule, the glass's valence edge passes over one filled level for every 20 anions, which in oxides usually puts it 0.2 to 0.7 eV under the highest, and with nitrogen can put it further. Its conduction edge passes over up to as many empty levels that are spread over fewer than ten atoms.", "run_times": ["r²SCAN and HSE06 on the channel's crystal in our DFT code (8 atoms): 40 s on 16 vCPUs (AMD EPYC).", "melt, quench and vibrations of the glass with PET-MAD, 6 runs (120 atoms): 1,290 to 1,602 s each on 4 vCPUs (Intel Xeon).", "r²SCAN relaxation of the glass in our DFT code, 6 runs (120 atoms): 128 to 296 s each on 16 vCPUs (AMD EPYC, Intel Xeon).", "levels of the glass in our DFT code, once with HSE06 and twice with dielectric-dependent PBE0, 6 runs (120 atoms): 147 to 430 s each on 16 vCPUs (AMD EPYC, Intel Xeon).", "melt and quench of the insulator on the channel with PET-MAD, 10 runs (244 atoms): 1,298 to 1,813 s each on 16 vCPUs (AMD EPYC).", "r²SCAN relaxation of the stack in our DFT code, 10 runs (244 atoms): 127 to 325 s each on 16 vCPUs (AMD EPYC, Intel Xeon)."]}